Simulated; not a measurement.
{"formula": "BaSrCl2F2", "space_group": "P4mm", "property": "orbital make-up of the electronic states", "method": {"name": "r²SCAN, with Löwdin's projections of the states", "program": "our DFT code", "known_error": "In our tests on 61 crystals, our DFT code and VASP agreed within 0.05 eV on a centre and 1 point on a share nine times in ten, but another choice of orbitals often changes a share by 10 to 60% of itself, and typically moves a centre by 0.1 eV, or by 0.3 for an early metal's d and 0.7 for a metal's p."}, "notes": ["Our DFT code projects the states on free atoms' orbitals, made orthogonal by Löwdin's method, and our own script averages over energy, so counts and shares are approximate.", "A shell's centre is the mean energy of the middle 80% of its filled states, over all its element's atoms, and its marks are the means around their 10% and 90% points. Its count includes its share of the bonds, so a formally empty shell has one too.", "What a shell has below the lowest energy that is counted, as in the 2s bands of N, O and F, is left out, so its count can be short.", "Energies are from the valence-band top, and states are counted down to −12 eV, or −17 for Ba 5p. A shell may have gaps between its marks, so its centre is a mean and needn't be a level. Weight in a distant band can pull a mark far out, and the centre too.", "The shares of the highest filled and the lowest empty state are means over any states that are degenerate with them. Those within 0.3 eV can differ, since a flatter band nearby can outweigh that state.", "The rest of the states lies in shells that aren't named, such as most elements' outer s, or in no orbital, as between the atoms. Most metals' empty p shells aren't projected on, so their neighbours' counts and shares take in part of that weight.", "The empty d shells of Ba and Sr are projected on for the shares, and not for the counts.", "The d shells of Ba and Sr are wide enough to take in part of the neighbours' states, so their weight in the filled states can be too high.", "These states are calculated without spin–orbit coupling, which would split Ba 5p.", "The remaining notes are on the crystal's structure and ground state.", "The gap of a halide in r²SCAN is typically 25 to 35% too narrow, by our tests."], "structure": {"cell": {"a": 4.266, "c": 7.128}, "sites": [["Ba", "1a", 0, 0, 0], ["Sr", "1b", 0.5, 0.5, 0.4043], ["Cl", "1a", 0, 0, 0.5506], ["Cl", "1b", 0.5, 0.5, 0.8419], ["F", "2c", 0.5, 0, 0.2163]], "relaxed_in": "r²SCAN", "starting_structure": "a calculated one from the Open Quantum Materials Database"}, "values": {"filled_shells": {"Ba 5p": {"electrons_per_atom": 6.0, "centre_eV": -9.67, "lower_mark_eV": -9.8, "upper_mark_eV": -8.7}, "Cl 3p": {"electrons_per_atom": 5.8, "centre_eV": -0.75, "lower_mark_eV": -1.7, "upper_mark_eV": -0.2}, "F 2p": {"electrons_per_atom": 5.8, "centre_eV": -2.34, "lower_mark_eV": -2.8, "upper_mark_eV": -1.6}}, "shares_within_0.3_eV_of_the_valence_band_top_percent": {"Cl 3p": 89, "F 2p": 6, "Ba 5d": 2, "Sr 4d": 1, "the rest": 2}, "shares_within_0.3_eV_of_the_conduction_band_bottom_percent": {"Ba 5d": 66, "Sr 4d": 16, "F 2p": 1, "Cl 3p": 1, "the rest": 17}, "shares_of_the_highest_filled_state_percent": {"Cl 3p": 84, "F 2p": 12, "the rest": 3}, "shares_of_the_lowest_empty_state_percent": {"Ba 5d": 63, "Sr 4d": 19, "F 2p": 1, "the rest": 17}}, "ground_state": {"method": "r²SCAN", "program": "our DFT code", "energy_above_hull_meV_per_atom": 14, "magnetic_order": "none"}, "notes_on_the_results": {"notes": ["The highest energy at which Ba 5p holds most of the states is −9.43 eV, and the next band begins 6.30 eV above that."]}, "run_times": {"this_property": ["Our DFT code, r²SCAN single point with density of states, 2 runs (6 atoms, 144 k-points, 1,352-point k-mesh for the density of states): 36 to 44 s each on 4 vCPUs (Intel Xeon).", "Of these, the runs added for the analysis of the shells (methods run: r²SCAN) used 2.9 vCPU-minutes.", "Of these, the runs added for the analysis of the band edges (methods run: r²SCAN) used 2.4 vCPU-minutes.", "A calculation may also rest on runs that weren't added for it."]}}